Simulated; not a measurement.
{"formula": "CaSiO3", "space_group": "P2_1/c", "property": "band gap", "method": {"name": "HSE06, without phonons or spin–orbit coupling, but for the values that name the coupling", "program": "dft"}, "notes": ["HSE06's band edges were sought on its k-mesh, at points where the ground state's bands lie at or near their edges, and where its own levels pointed to a narrower gap. So a place that symmetry doesn't fix is usually taken from those bands, and is only rough.", "Coordinates of k are in the reciprocal axes of the conventional cell."], "values": {"band_gap_eV": 6.71, "gap_type": "indirect, but nearly direct", "valence_top_at": "near k = (0.48, 0.43, −0.01)", "conduction_bottom_at": "Γ", "least_direct_gap_eV": 6.73, "least_direct_gap_at": "Γ", "band_gap_with_spin_orbit_eV": 6.71}, "structure": {"cell": {"a": 7.075, "b": 7.32, "c": 15.417, "beta": 95.51}, "sites": [["Ca", "4e", 0.0289, 0.1246, 0.2527], ["Ca", "4e", 0.2601, 0.6266, 0.5998], ["Ca", "4e", 0.2632, 0.1218, 0.602], ["Si", "4e", 0.2306, 0.1584, 0.9075], ["Si", "4e", 0.2306, 0.5924, 0.9076], ["Si", "4e", 0.4434, 0.6238, 0.3015], ["O", "4e", 0.0346, 0.6392, 0.8494], ["O", "4e", 0.0358, 0.1124, 0.8479], ["O", "4e", 0.2337, 0.1223, 0.0092], ["O", "4e", 0.2369, 0.6278, 0.0099], ["O", "4e", 0.2725, 0.1242, 0.39], ["O", "4e", 0.2997, 0.6238, 0.2144], ["O", "4e", 0.3299, 0.1253, 0.201], ["O", "4e", 0.4063, 0.6967, 0.8644], ["O", "4e", 0.4076, 0.0556, 0.8642]], "relaxed_in": "r²SCAN", "starting_structure": "a measured one from the Crystallography Open Database"}, "ground_state": {"method": "r²SCAN", "program": "dft", "energy_above_hull_meV_per_atom": 0, "band_gap_eV": 5.61, "magnetic_order": "none"}, "notes_on_the_results": {"notes": ["Spin–orbit coupling doesn't change the gap in r²SCAN on this structure, and so is taken not to change HSE06's."], "on_the_method": {"known_error": "In our tests on 19 crystals other than halides to which it gave over 6 eV, HSE06 missed the measured gap, mostly an edge of absorption, by 0.65 eV on average, and was usually too narrow."}}, "run_times": {"this_property": ["HSE06 single point with band energies (60 atoms, 8 k-points, bands at 1 k-point): 35 s on 32 vCPUs (AMD EPYC).", "r²SCAN+SOC single point with band energies (60 atoms, 18 k-points, with a search for the band edges over many further k-points): 87 s on 16 vCPUs (AMD EPYC).", "Together these used 42 vCPU-minutes.", "Of these, the runs added for a study of the band edges with spin–orbit coupling (methods run: r²SCAN+SOC) used 23 vCPU-minutes.", "A calculation may also rest on runs that weren't added for it."]}}